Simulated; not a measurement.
{"formula": "RbSrBiCl6", "space_group": "P-31c", "property": "electric field gradients and quadrupole couplings", "method": {"name": "r²SCAN+rVV10", "program": "dft", "known_error": "In our tests on 74 crystals, 83 quadrupole couplings of various elements lay typically 10% from the measured ones, and within 25% four times in five, though small ones can be far off."}, "notes": ["The gradients are for atoms at rest. Vzz is the tensor's principal value of largest size. A coupling is the size of eQVzz/h, for the isotope's tabulated quadrupole moment Q (Stone, IAEA, INDC(NDS)-0833, 2021, and for Bi arXiv:2503.19488). The gradients are calculated with harder PAW data than usual, which can change the gradients at elements other than Bi by about a tenth.", "Spin–orbit coupling is left out, which can move the gradients at and beside Bi. In our tests it moved some heavy elements' by next to nothing, and Bi's in Bi₂Se₃ by over half.", "The remaining notes are on the crystal's structure and ground state.", "Without spin–orbit coupling, the gap in r²SCAN+rVV10 of a compound of Pb, Bi or Po can be far wider than the real one, as it is in PbTe and Bi₂Te₃.", "With spin–orbit coupling a gap in r²SCAN+rVV10 is usually too narrow, so it needn't be nearer the real one than the gap without."], "structure": {"cell": {"a": 7.381, "c": 13.163}, "sites": [["Rb", "2b", 0, 0, 0], ["Sr", "2c", "1/3", "2/3", 0.25], ["Bi", "2d", "2/3", "1/3", 0.25], ["Cl", "12i", 0.0171, 0.3795, 0.632]], "relaxed_in": "r²SCAN+rVV10", "starting_structure": "a calculated one from the Alexandria database"}, "values": {"sites": {"Rb": {"Vzz_1e21_V_per_m2": 0.83, "asymmetry": 0.0, "isotope": "87Rb", "quadrupole_coupling_size_MHz": 2.69, "highest_NQR_line_MHz": 1.34}, "Sr": {"Vzz_1e21_V_per_m2": 2.11, "asymmetry": 0.0, "isotope": "87Sr", "quadrupole_coupling_size_MHz": 15.6, "highest_NQR_line_MHz": 2.59}, "Bi": {"Vzz_1e21_V_per_m2": 1.44, "asymmetry": 0.0, "Vzz_axis": "along c", "isotope": "209Bi", "quadrupole_coupling_size_MHz": 14.7, "highest_NQR_line_MHz": 2.45}, "Cl": {"Vzz_1e21_V_per_m2": 8.51, "asymmetry": 0.34, "isotope": "35Cl", "quadrupole_coupling_size_MHz": 16.8, "highest_NQR_line_MHz": 8.56}}}, "ground_state": {"method": "r²SCAN+rVV10", "program": "dft", "energy_above_hull_meV_per_atom": 54, "magnetic_order": "none"}, "notes_on_the_results": {"notes": ["By Löwdin's projections, Bi's p orbital along the axis of Vzz holds 0.59 electrons, and the two across it 0.60 each on average. These counts move charge from anions to cations, so they compare only between sites with like neighbours, and to about 0.03 electron. In our tests an imbalance of under 0.2 electron followed the gradient poorly."]}, "run_times": {"this_property": ["r²SCAN+rVV10 single point with electric field gradients (18 atoms, 75 k-points, 800 eV cutoff): 21 s on 16 vCPUs (Intel Xeon).", "r²SCAN+rVV10 single point (18 atoms, 75 k-points): 8 s on 16 vCPUs (AMD EPYC).", "Together these used 7.7 vCPU-minutes."]}}